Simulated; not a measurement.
{"formula": "Sc2PdGa2", "space_group": "P4/mbm", "property": "electric field gradients and quadrupole couplings", "method": {"name": "r²SCAN", "program": "our DFT code", "known_error": "In our tests on 74 crystals, 83 quadrupole couplings of various elements lay typically 10% from the measured ones, and within 25% four times in five, though small ones can be far off."}, "notes": ["The gradients are for atoms at rest. Vzz is the tensor's principal value of largest size. A coupling is the size of eQVzz/h, for the isotope's tabulated quadrupole moment Q (Stone, IAEA, INDC(NDS)-0833, 2021).", "The gradient at Pd is what is left of large parts that cancel. In our repeats of gradients over 0.3 × 10²¹ V/m² that passed our other checks, our DFT code's and VASP's sizes differed by over a quarter at 3 of 36 sites of Pd and 12 of 55 of Pt."], "caution": "Some of these results are doubtful; see the notes after them.", "structure": {"cell": {"a": 6.675, "c": 4.049}, "sites": [["Sc", "4g", 0.1692, 0.6692, 0], ["Pd", "2b", 0, 0, 0.5], ["Ga", "4h", 0.3661, 0.8661, 0.5]], "relaxed_in": "r²SCAN", "starting_structure": "a calculated one from the Open Quantum Materials Database"}, "values": {"sites": {"Sc": {"Vzz_1e21_V_per_m2": -2.73, "asymmetry": 0.37, "isotope": "45Sc", "quadrupole_coupling_size_MHz": 14.5, "highest_NQR_line_MHz": 3.07}, "Pd": {"Vzz_1e21_V_per_m2": 7.29, "asymmetry": 0.0, "isotope": "105Pd", "quadrupole_coupling_size_MHz": 116, "highest_NQR_line_MHz": 34.9}, "Ga": {"Vzz_1e21_V_per_m2": -3.47, "asymmetry": 0.34, "Vzz_axis": "along c", "isotope": "69Ga", "quadrupole_coupling_size_MHz": 14.3, "highest_NQR_line_MHz": 7.31}}}, "ground_state": {"method": "r²SCAN", "program": "our DFT code", "energy_above_hull_meV_per_atom": 12, "magnetic_order": "none"}, "notes_on_the_results": {"notes": ["By Löwdin's projections, Ga's p orbital along the axis of Vzz holds 0.99 electrons, and the two across it 0.85 each on average. These counts move charge from anions to cations, so they compare only between sites with like neighbours, and to about 0.03 electron. In our tests an imbalance of under 0.2 electron followed the gradient poorly.", "At Sc and Pd, a coarser mesh of k-points may change the gradient by up to a quarter, or by 0.04 × 10²¹ V/m² where it is small."]}, "run_times": {"this_property": ["Our DFT code, r²SCAN single point with electric field gradients (10 atoms, 2,016 k-points): 19 s on 16 vCPUs (AMD EPYC).", "Our DFT code, r²SCAN single point with electric field gradients (10 atoms, 1,024 k-points): 34 s on 4 vCPUs (AMD EPYC).", "Our DFT code, r²SCAN single point (10 atoms, 504 k-points): 26 s on 4 vCPUs (AMD EPYC).", "Together these used 9.1 vCPU-minutes."]}}